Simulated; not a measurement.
{"formula": "Rb2TaNbO6", "space_group": "Fm-3m", "property": "refractive index and optical absorption", "method": {"name": "r²SCAN by independent particles, moved to HSE06's gap, without excitons, local fields, phonons or spin–orbit coupling", "program": "dft", "known_error": "In our tests on 54 crystals with direct gaps over 1.2 eV, it missed the refractive index measured below the gap by 3% on average, while Abbe numbers were about a quarter too high, and absorption near the edge was often only half the measured."}, "notes": ["The onsets share the error of HSE06's gap. In our tests on 25 oxides of early transition metals to which it gave 2 to 4 eV, HSE06 missed the measured gap, mostly an edge of absorption, by 0.4 eV on average, and was usually too wide.", "The remaining notes are on the crystal's structure and ground state.", "The gap in r²SCAN is typically 20 to 30% too narrow, by our tests."], "caution": "Some of these results are doubtful; see the notes after them.", "structure": {"cell": {"a": 8.073}, "sites": [["Rb", "8c", 0.25, 0.25, 0.25], ["Ta", "4a", 0, 0, 0], ["Nb", "4b", 0.5, 0.5, 0.5], ["O", "24e", 0.2497, 0, 0]], "relaxed_in": "r²SCAN", "starting_structure": "a calculated one from the Alexandria database"}, "values": {"refractive_index_at_long_wavelengths": 2.24, "electronic_permittivity": 5.02, "refractive_index_at_589_nm": 2.34, "abbe_number": 15, "onset_of_direct_absorption_at_1_per_μm_eV": 3.56, "onset_above_band_gap_eV": 0.51, "onset_of_direct_absorption_at_10_per_μm_eV": 3.83, "direct_absorption_at_589_nm_per_μm": 0, "efficiency_of_an_ideal_solar_cell_0.5_μm_thick_by_direct_absorption_percent": 0.9}, "ground_state": {"method": "r²SCAN", "program": "dft", "energy_above_hull_meV_per_atom": 38, "magnetic_order": "none"}, "notes_on_the_results": {"notes": ["Every transition is moved up by 0.91 eV, which makes the least direct gap 3.05 eV, as in HSE06. That is also its band gap.", "The transition across r²SCAN's least direct gap, at Γ, is forbidden or nearly so: its Kane energy 2|p|²/m is under 0.01 eV. The first transition at that point whose mean Kane energy is 1 eV or more lies 0.50 eV higher.", "Direct absorption that is under 1 per μm, but can still matter in a thick piece, begins at the least direct gap of 3.05 eV.", "Up to 10 eV, the mean ε₂, smoothed by 0.1 eV, has peaks of 6.9 at 5.5 eV, 6.5 at 6.7 eV and 4.9 at 9.6 eV.", "Sunlight (AM1.5G) offers 1.6 mA/cm² above the band gap of 3.05 eV, of which a film 500 nm thick on a mirror, with no reflection at its front, absorbs 0.4. With only the radiative loss of a perfect absorber with that gap, a film's efficiency would be 0.9%.", "Spin–orbit coupling, which is left out, narrows the least direct gap by 0.08 eV, and may move the onsets by as much."]}, "run_times": {"this_property": ["HSE06 single point (10 atoms, 4×4×4 k-mesh): 9 s on 16 vCPUs (Intel Xeon).", "r²SCAN single point with independent-particle optics (10 atoms, 5×5×5 k-mesh, 80 bands, k·p interpolation between the k-points): 32 s on 4 vCPUs (Intel Xeon).", "r²SCAN single point with independent-particle optics (10 atoms, 5×5×5 k-mesh, 1 k-point for the optics, 25 empty bands): 7 s on 4 vCPUs (Intel Xeon).", "Together these used 5.0 vCPU-minutes."]}}